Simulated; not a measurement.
{"formula": "GaOF", "space_group": "P4_12_12", "property": "refractive index and optical absorption", "method": {"name": "r²SCAN by independent particles, moved to HSE06's gap, without excitons, local fields, phonons or spin–orbit coupling", "program": "dft", "known_error": "In our tests on 54 crystals with direct gaps over 1.2 eV, it missed the refractive index measured below the gap by 3% on average, while Abbe numbers were about a quarter too high, and absorption near the edge was often only half the measured."}, "notes": ["The remaining notes are on the crystal's structure and ground state.", "The gap in r²SCAN is typically 20 to 30% too narrow, by our tests."], "structure": {"cell": {"a": 4.886, "c": 5.604}, "sites": [["Ga", "4a", 0.0648, 0.0648, 0], ["O", "4a", 0.3328, 0.3328, 0], ["F", "4a", 0.6895, 0.6895, 0]], "relaxed_in": "r²SCAN", "starting_structure": "a calculated one, made by putting other elements into a structure from the Materials Project or the Crystallography Open Database and relaxing it with the learned potential PET-OMat"}, "values": {"refractive_index_at_long_wavelengths": 1.66, "electronic_permittivity": 2.75, "refractive_index_at_589_nm": 1.67, "refractive_index_at_589_nm_by_polarisation": {"across c": 1.66, "along c": 1.71}, "birefringence_at_long_wavelengths": 0.048, "birefringence_at_589_nm": 0.049, "abbe_number": 60, "onset_of_direct_absorption_at_1_per_μm_eV": 5.47, "onset_above_band_gap_eV": 0.39, "onset_of_direct_absorption_at_10_per_μm_eV": 6.45, "direct_absorption_at_589_nm_per_μm": 0, "efficiency_of_an_ideal_solar_cell_0.5_μm_thick_by_direct_absorption_percent": 0.0}, "ground_state": {"method": "r²SCAN", "program": "dft", "energy_above_hull_meV_per_atom": 14, "magnetic_order": "none"}, "notes_on_the_results": {"notes": ["Every transition is moved up by 1.29 eV, which makes the least direct gap 5.07 eV, as in HSE06. That is also its band gap.", "The transition across r²SCAN's least direct gap, at Γ, is forbidden or nearly so: its Kane energy 2|p|²/m is under 0.01 eV. The first transition at that point whose mean Kane energy is 1 eV or more lies 0.38 eV higher.", "Direct absorption that is under 1 per μm, but can still matter in a thick piece, begins at the least direct gap of 5.07 eV.", "Some polarisation reaches 1 per μm at 5.46 eV, and at 5.95 eV all of them do, a spread of 0.49 eV. By axis, it is first reached at 5.46 eV across c and 5.95 eV along c.", "Up to 12 eV, the mean ε₂, smoothed, has peaks of 2.1 at 10.4 eV and 2.4 at 11.3 eV.", "The onsets share the error of HSE06's gap. In our tests on crystals other than halides to which it gave 4 to 6 eV, HSE06 missed 14 measured band gaps by 0.4 eV on average, nearly always too narrow, and 28 edges of absorption by as much, either way."]}, "run_times": {"this_property": ["HSE06 single point with band energies (12 atoms, 54 k-points, bands at 4 k-points): 22 s on 16 vCPUs (AMD EPYC).", "r²SCAN single point with independent-particle optics, 2 runs (12 atoms, 128 k-points): 14 s (1 k-point for the optics, 20 empty bands) and 2.1 min (32 empty bands) on 4 vCPUs (AMD EPYC).", "Together these used 15 vCPU-minutes."]}}